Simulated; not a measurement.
{"property": "migration barrier, by several methods", "host": "YF3", "host_structure": "orthorhombic", "defect": "interstitial Zn", "charge": 0, "unpaired_electrons": 0, "definition": "The highest point of the lowest path that was found on which the guest can travel without end in at least one direction, counted from the defect's lowest form (a form is a relaxed local minimum), at a fixed charge and spin. As for diffusion in equilibrium, the path needn't pass through that form, though a guest that starts there has to get out of it first. The guest may take a host atom's site while that atom stays beside it (within 3.3 Å for the lowest form, unless the path has a lower one, and about 4.6 Å on the way, or 0.3 Å more in the larger cell). It leaves out the energy to form the defect, and any trapping at others. That path is r²SCAN's, for travel along [0 1 0]. A rough first look in r²SCAN tried the charges +2 and 0. This one was taken as the lowest of those over part of the gap. It needn't be the stable one at a given Fermi level.", "in_every_method": "The structures are r²SCAN's, in fixed supercells on the host's r²SCAN lattice, and the other methods' values are at those. A method shares the doubts of those that it builds on. There is no zero-point, thermal or spin–orbit term, and the two functionals have no added dispersion term. The values are for supercells with no spin polarisation, and a state with opposite moments on two parts of the defect can be lower.", "check_against_measurements": "Only the two functionals were set against measurements of anything like this defect. The search can miss a lower form or path, which no later method would mend, and a measured barrier can include trapping or be along a harder direction.", "methods": [{"method": "r²SCAN", "program": "dft", "how": "Plane-wave PAW DFT, on the host's r²SCAN lattice, with the supercell fixed and all atoms free. Forms were relaxed from many starts and joined by climbing-image elastic bands, in r²SCAN at 420 eV, in 64 sites with one mean-value k-point. The search then went on from its low forms and hops in 256 sites with the Γ point. In all it took 197 relaxations and 177 bands in r²SCAN. r²SCAN's barrier is from single points on the deciding structures, at 520 eV with one mean-value k-point. Those runs were made earlier, and aren't among the times below.", "known_error": "It missed 10 loosely measured barriers of interstitials, most in nitrides, by 0.43 eV on average (at worst 1.15 too low).", "barrier_eV": 0.47}, {"method": "HSE06", "program": "dft", "how": "r²SCAN's value, plus the change from r²SCAN to HSE06 in self-consistent single points, in 64 sites at 520 eV with one mean-value k-point.", "known_error": "With its own structures it did about as well as r²SCAN on those.", "barrier_eV": 0.41}, {"method": "RPA+ on r²SCAN's orbitals", "program": "dft", "how": "r²SCAN's value, plus the change from r²SCAN to exact exchange with random-phase correlation and a local short-range correction, evaluated once on r²SCAN's orbitals. That is for the whole cell of 64 sites at 500 eV, without the cores' correlation, at the one k-point (½, ½, 0).", "known_error": "It wasn't checked on this sort of defect, and was no nearer than r²SCAN to other guests' measured barriers. Another k-point moved its change by up to 0.24 eV in a test with a small gap, and by 0.03 or less in four others.", "barrier_eV": 0.38, "each_run_with_its_scf": ["5.8 minutes on 32 vCPUs, with 14 GiB", "7.3 minutes on 32 vCPUs, with 14 GiB"]}, {"method": "RPA+ on HSE06's orbitals", "program": "dft", "how": "HSE06's value, plus the change from HSE06 to exact exchange with random-phase correlation and a local short-range correction, evaluated once on HSE06's orbitals. That is for the whole cell of 64 sites at 500 eV, without the cores' correlation, at the one k-point (½, ½, 0).", "known_error": "It wasn't checked on this sort of defect, and was no nearer than r²SCAN to other guests' measured barriers. Other k-points moved its change by up to 0.05 eV in five hops in Si and Ge.", "barrier_eV": 0.39, "each_run_with_its_scf": ["10.6 minutes on 32 vCPUs, with 20 GiB", "11.2 minutes on 32 vCPUs, with 20 GiB"]}, {"method": "CCSD(T) embedded in RPA+", "program": "dft", "how": "The value in RPA+ on HSE06's orbitals, plus the change when coupled cluster with singles, doubles and perturbative triples replaces it for a region around the defect, in the same cell and at the same k-point. It keeps about 8 to 11 virtual natural orbitals for each occupied one, with an MP2 correction for more. The rest of the crystal stays in RPA+.", "known_error": "It wasn't checked on this sort of defect, and was no nearer than r²SCAN to other guests' measured barriers. A larger region or more virtual orbitals moved it by up to 0.03 eV in five simple closed-shell hops.", "why_null": "It wasn't run, since a region of whole shells, with all the nearest neighbours of the atoms that change, would have over about 48 occupied orbitals, the limit that was set for these machines' memory.", "barrier_eV": null}], "structures": {"about": "r²SCAN's places in the smaller cell, in Å, of the atoms near the change, at the minimum and then at the saddle, where like atoms are paired by nearness. The saddle needn't lie beside the minimum, so the arrows needn't show a single hop, and an atom's periodic image may be nearer to the guest than the place that is shown.", "unit_cell_ang": [[6.374, 0.0, 0.0], [0.0, 6.862, 0.0], [0.0, 0.0, 4.377]], "supercell_ang": [[6.374, 6.862, 0.0], [-6.374, 6.862, 0.0], [-6.374, 0.0, 8.754]], "atoms": ["Zn 0.00 0.00 0.00 → -0.44 1.58 -0.01", "F 1.23 0.69 2.36 → 1.19 0.26 1.36", "F 0.36 1.84 -1.14 → 0.88 1.58 -1.40", "F -0.24 -2.09 0.05 → -0.19 -1.80 0.06", "F -0.99 -0.52 -1.84 → -1.14 -0.47 -1.87", "Y 2.29 1.64 0.06 → 2.48 1.58 0.10", "Y 0.79 -1.83 2.28 → 0.81 -1.81 2.13", "Y 2.20 1.50 4.24 → 2.29 1.58 4.37", "F 2.08 -0.81 3.88 → 2.04 -0.54 3.62", "F -2.28 0.21 0.30 → -2.56 0.22 0.54", "F 2.10 -0.58 -0.91 → 2.17 -0.57 -0.87", "F -0.11 1.80 3.99 → 0.10 1.59 3.83", "Y -0.95 1.63 1.96 → -1.49 1.59 2.34", "F 3.42 1.70 2.27 → 3.38 1.58 2.34", "F 0.87 2.91 1.31 → 1.19 2.91 1.36", "F -2.13 2.83 0.30 → -2.56 2.95 0.54", "F -1.13 -0.57 2.51 → -1.08 -0.60 2.42", "F 2.93 -1.71 1.52 → 3.03 -1.72 1.56", "F -1.15 3.77 -2.00 → -1.14 3.64 -1.87", "Y -0.90 1.66 -2.92 → -0.91 1.58 -2.89", "Y 0.87 -1.94 -2.35 → 0.76 -1.85 -2.21", "Y -2.47 -1.90 -0.62 → -2.42 -1.82 -0.53", "F 0.97 0.26 -3.12 → 0.88 0.15 -3.23", "F 4.16 0.32 0.23 → 4.29 0.28 0.25"]}, "run_times": ["r²SCAN single point, in the DFT code, 2 runs (65 atoms): 9 s each on 16 vCPUs (AMD EPYC).", "HSE06 single point, in the DFT code, 2 runs (65 atoms): 33 to 36 s each on 16 vCPUs (AMD EPYC).", "RPA+ single point on r²SCAN's orbitals, in the DFT code, 2 runs (65 atoms): 349 to 440 s each on 32 vCPUs (AMD EPYC).", "RPA+ single point on HSE06's orbitals, in the DFT code, 2 runs (65 atoms): 639 to 671 s each on 32 vCPUs (AMD EPYC)."]}